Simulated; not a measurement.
{"fragment": "NO", "formula": "NO", "covered_by": "O*, 10 in the cell, or 9.9 a nm²", "face": "Rh(111)", "about": "Part of a network of reactions for the thermal atomic layer deposition of Rh on itself. The slab was cut from the crystal at rev-vdW-DF2's lattice (a = 3.811 Å), and is 6.6 Å thick, with its lowest 50% of atoms held. In rev-vdW-DF2's tests of this slab with Cl, CO and an adatom, a finer k-mesh than the energies' moved an energy of adsorption by up to 0.01 eV (0.6%), a wider cell (where the site was the same) by 0.04 eV (2.1%), and more held layers by 0.06 eV (3.0%), where the percentages are of those energies' mean size. The clean slab has no moment in rev-vdW-DF2, but r²SCAN+rVV10 has a magnetic state that is 3 meV an atom lower, which isn't used.", "method": "Plane-wave PAW DFT in our DFT code. rev-vdW-DF2 made the structures and vibrations, from starts that learned potentials proposed, and r²SCAN+rVV10, optB88-vdW and RPBE are single points on those structures. optB88-vdW is close kin to rev-vdW-DF2, so their agreement shows little. RPBE has no dispersion, so it binds large fragments too weakly, to the slab and to each other. A star marks what is adsorbed. Energies are electronic, with no zero-point energy unless they say so. PET-MAD ran with D3 dispersion. The slab is Rh64, with its lowest 32 atoms held, in a cell of 1.01 nm² by 22.5 Å, with a dipole correction. Its k-mesh is 2×2 shifted for structures and 3×3 shifted for energies, which are extrapolated from a Gaussian smearing of 0.2 eV. Each energy had a search for lower electronic states. rev-vdW-DF2's also tested for a magnet, and the other methods have spin only where it found one. In a bond or a structure the slab's atoms are marked (s) and the layer's (l), and z is from the slab's highest atom under the layer alone. Atoms count as bonded within 1.22 times the sum of their covalent radii plus 0.1 Å, and hollows of different stacking aren't told apart. Wavenumbers are with the slab held still, so by the reduced mass the stretch of a bond to one of its atoms is too low, by up to about half where that atom is much the lighter. The layer is held still too, so the stretch of a heavy atom's bond to one of its light atoms can be several times too low. The layer's copies are spectators, and whatever the equation names is added to them. Every structure has that same count, which stay whole on the slab but are arranged anew, and its energy is taken against the layer alone, as its own search arranged it, which needn't be the lowest way. What is added can squeeze the spectators into the rest of a small cell, which can cost more than on a wide face at this coverage. Only a metal atom that is added, bare or in a complex, may bond to spectators, and not if one of its ligands is their like. Any other bond to one counts as another species, and so as another step. Whether such a layer would form, or last at a process's temperature, isn't tested here.", "the_layer_alone_in_rev-vdW-DF2": {"copies_by_their_bonds": {"O to 3 Rh": 10}}, "known_errors": ["Against 9 binding energies of H, O and small molecules on Ru, Rh and Ir, derived from measurements, the mean absolute error was 0.33 eV (29% of the mean size) in rev-vdW-DF2, 0.49 (43%) in r²SCAN+rVV10, 0.33 (29%) in optB88-vdW and 0.29 (25%) in RPBE. In rev-vdW-DF2, all of them were too strong. RPBE's error is mostly that of NH₃ and two alkanes, which it binds too weakly or not at all. In rev-vdW-DF2, 7 differences between them of over 0.2 eV (0.61 on average) were 25% off, and 100% had the right sign. So rev-vdW-DF2 missed our pass mark (0.2 eV and 25%, with differences under 50% off and 85% right in sign). Trends between faces are barely tested. No measured case had a halogen, a precursor or a large ligand, or was on Mo or a compound.", "That check is of clean faces. Among spectators only two values were checked, water's binding among O on Ru and CO's barrier to burning among O on Rh (with 0.44 of a layer, against the measured 0.5), and the mean absolute error was 0.18 eV (20% of the mean size) in rev-vdW-DF2, 0.33 (37%) in r²SCAN+rVV10, 0.18 (21%) in optB88-vdW and 0.27 (30%) in RPBE. These are too few for a pass.", "A lower arrangement may exist. A fragment that is no step's reactant has seldom had such a start.", "Of 161 random states and tops on covered faces, a search twice as long from another seed found one lower by over 0.1 eV for 29 (18%), by 1.12 eV at most, and only a higher one for 25. It found one for 1 of the 2 that had none.", "In 14 random cases with no spin in the narrower cells, VASP's r²SCAN+rVV10 gave the saddles' heights over their two ends within 0.008 eV of this program's on average (1.0% of their mean size), and 0.04 eV at worst."], "search": "The learned potential PET-MAD relaxed 72 starts, and then 32 changes to the lowest. Another learned potential relaxed the lowest again. DFT relaxed 5 of the proposed structures.", "reaction": "NO(g) → NO*", "its_energy_eV": {"covered": {"rev-vdW-DF2": -1.74, "r²SCAN+rVV10": -1.84, "optB88-vdW": -1.64, "RPBE": -0.97, "range": "0.87 eV, 56% of their mean size (0.20 eV without RPBE)", "signs": "agree"}, "clean": {"rev-vdW-DF2": -2.68, "r²SCAN+rVV10": -2.76, "optB88-vdW": -2.6, "RPBE": -2.01}}, "rise_from_the_clean_face_eV": {"rev-vdW-DF2": 0.94, "r²SCAN+rVV10": 0.92, "optB88-vdW": 0.96, "RPBE": 1.03, "range": "0.11 eV, 11% of their mean size (0.04 eV without RPBE)", "signs": "agree"}, "in_rev-vdW-DF2": {"bonded": "N to 3 Rh", "bonded_on_the_clean_face": "N to 3 Rh", "bonds_to_the_slab_Å": {"N1–Rh(s)": [2.06, 2.06, 2.07]}, "own_bonds_Å": {"N1–O2": 1.19}, "bader_charge_e": -0.33, "bader_charges_e": {"N1": -0.01, "O2": -0.32}, "work_function_eV": {"the_layer_alone": 6.58, "with_it": 6.56}, "wavenumbers_cm-1": "147 149 348 448 454 1594", "to_the_nearest_spectators_Å": ["N1–O(l) 2.99", "N1–O(l) 3.05", "N1–O(l) 3.05"], "structure_Å": "N1 0.00 0.00 1.28; O2 0.00 0.00 2.47; Rh(s) -1.30 -0.75 -0.12; Rh(s) 1.29 -0.75 -0.14; Rh(s) 0.00 1.50 -0.13; O(l) 2.59 -1.50 1.15; O(l) -2.62 -1.56 1.12; O(l) 0.04 3.05 1.12"}, "run_times": ["a search for a fragment's layers with the learned potential PET-MAD (84 atoms): 712 s on 16 vCPUs (AMD EPYC).", "anneals by molecular dynamics, and relaxations with a learned potential, and not DFT (74 atoms): 93 s on one shared H100.", "relaxations with a learned potential, and not DFT, 2 runs (74 to 76 atoms): 1 to 2 s each on one shared H100.", "rev-vdW-DF2 relaxation of a slab in our DFT code, 10 runs (74 to 76 atoms): 32 to 175 s each on 16 vCPUs (AMD EPYC, Intel Xeon).", "rev-vdW-DF2 single point on a slab in our DFT code, with a search for lower electronic states, 3 runs (74 to 76 atoms): 22 to 287 s each on 16 vCPUs (AMD EPYC).", "a search for a fragment's poses with the learned potential PET-MAD (66 atoms): 104 s on 16 vCPUs (AMD EPYC).", "a search for a fragment's poses among spectators with the learned potential PET-MAD (76 atoms): 275 s on 16 vCPUs (Intel Xeon).", "r²SCAN+rVV10 single point on a slab in our DFT code, with a search for lower electronic states, 2 runs (74 to 76 atoms): 106 to 131 s each on 16 vCPUs (AMD EPYC).", "optB88-vdW single point on a slab in our DFT code, with a search for lower electronic states, 2 runs (74 to 76 atoms): 43 to 52 s each on 16 vCPUs (AMD EPYC).", "RPBE single point on a slab in our DFT code, with a search for lower electronic states, 2 runs (74 to 76 atoms): 33 to 37 s each on 16 vCPUs (AMD EPYC).", "rev-vdW-DF2 force constants of an adsorbate by finite differences in our DFT code (76 atoms): 144 s on 16 vCPUs (AMD EPYC)."]}